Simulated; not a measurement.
{"formula": "Cs4Pa3PuS12", "space_group": "Im-3m", "property": "a calculation that gave no result", "of": {"calculation": "a fit to the energies of spin orders", "settings": {"transition": "Néel"}}, "method": {"name": "a fit to the energies of spin orders, for the crystal as relaxed in r²SCAN+rVV10", "program": "The DFT code for the ground state"}, "notes": ["The remaining notes are on the crystal's structure and ground state.", "Few compounds of Pa have been made, so a missing competing phase is likelier than usual.", "A partly filled 5f shell has several states in r²SCAN, and a calculation can end in one that is up to 0.1 eV per atom above the lowest, with another gap and another ranking of the magnetic orders.", "r²SCAN puts the filled 5f levels of plutonium too high and the empty ones too low, so the real gap may be much wider than r²SCAN's.", "r²SCAN+rVV10 can choose the wrong magnetic order, or give one to a crystal that really has none."], "caution": "The crystal's structure or ground state is in some doubt; see the notes after the results.", "structure": {"cell": {"a": 10.499}, "sites": [["Cs", "8c", 0.25, 0.25, 0.25], ["Pa", "6b", 0, 0.5, 0.5], ["Pu", "2a", 0, 0, 0], ["S", "12d", 0.25, 0, 0.5], ["S", "12e", 0.2495, 0, 0]], "relaxed_in": "r²SCAN+rVV10", "starting_structure": "a calculated one from the Alexandria database"}, "ground_state": {"method": "r²SCAN+rVV10", "program": "dft", "energy_above_hull_meV_per_atom": 42, "magnetic_order": "antiferromagnetic", "kind_of_order_is_decided_in_this_method": false}, "notes_on_the_results": {"notes": ["The script that sets up and analyses its runs stopped with an error, which tells nothing about the crystal or the program.", "The remaining notes are on the crystal's structure and ground state.", "The ground state's moments on plutonium are the spins alone, without the orbital moments that spin–orbit coupling brings. The real moments on plutonium, and their order, may be quite different, or they may vanish."]}, "run_times": {"this_calculation": ["r²SCAN+rVV10 single point, 4 runs (40 atoms, spin-polarised): from 54 s (3×3×3 k-mesh) to 4.4 min (18 k-points) on 16 vCPUs (Intel Xeon), summing to 9.8 min.", "UppASD, classical Heisenberg Monte Carlo temperature scan with the model's ground state, unfinished (2 spins and 8 couplings per cell, supercells of some thousands of spins): 36 s on 16 vCPUs (Intel Xeon).", "Together these used 2.8 vCPU-hours."]}}